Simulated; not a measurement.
{"property": "adsorption energy", "adsorbate": "BH3", "adsorbate_name": "borane", "adsorbate_formula": "H3B", "surface": "bare cubic TaN(100), distorted", "series": ["Adsorption of compounds of B on bare cubic TaN(100), distorted, changing the ligands", "Adsorption of the compounds MH3 on bare cubic TaN(100), distorted, changing the central atom M"], "definition": "The energy of the slab with one adsorbate, less those of the relaxed clean slab and the free adsorbate, so that a negative one means binding. It has no zero-point, thermal or spin–orbit term.", "method": "Plane-wave PAW DFT in our DFT code, with a dipole correction and Gaussian smearing of 0.2 eV, extrapolated to none. r²SCAN+rVV10 relaxed the slabs at a cutoff of 570 eV with a Γ-centred 3×3 mesh. rev-vdW-DF2, vdW-DF2 and RPBE each relaxed the lowest structure and its references again, with no search of its own (so a looser form may be lower in it) and with the slab scaled to its own lattice, at 510 eV (570 for vdW-DF2). VASP 6.6.1 repeated the main single points at 600 eV, from two starts of the spins and with a free moment. Its slabs had real-space projectors, and each of their starts began with a rough run in RPBE. The free adsorbate is in a box, at Γ with 0.01 eV of smearing. Our DFT code's cutoffs are the middle of a smooth edge, and its single points have its search for lower electronic states. The slab's runs have no spin.", "slab": "The slab was cut from the bulk crystal, with 3 atomic layers. The lowest is held at the bulk's places. The best arrangements from annealing with the learned potential PET-MAD-S were at most 0.01 eV lower in DFT. Its cell has 48 Ta and 48 N, and one adsorbate on one side, which is 0.65 per nm².", "search": "The learned potential PET-MAD with D3 and another learned potential proposed poses from 208 starts and 48 further moves. DFT took a few steps in 8 trials, and went on to relax 3. The search was for the whole molecule, and didn't look for its reactions, whose products may lie much lower. Starts were put in contact, so a barrier may lie between the gas and a structure here.", "known_errors": "Against 5 measured energies of small molecules on RuO₂, IrO₂ and TiN, r²SCAN+rVV10 failed our check. It missed them by 0.47 eV on average (41% of their mean), mostly binding too strongly. The other methods' errors in the energies were 31% in rev-vdW-DF2, 17% in vdW-DF2 and 36% in RPBE. None of those adsorbates had B. Against the RPA on its own structures, on Cu, Ru, Mo and TiN, r²SCAN+rVV10 bound molecules more strongly by 0.42 eV on average (44%, in 38 cases), and atoms and radicals by 0.45 eV (12%, in 17). rev-vdW-DF2 did so by 21% and 13%. In 70 random cases, two searches that were at least as thorough as this one differed by over 0.05 eV in five (by up to 1.2 eV, or about 50%), and in a sixth only one of them found a minimum with the molecule whole. So a lower structure is missed in a few per cent or more. In 25 cases, 1.3 to 2 times the area moved the energy by 0.02 eV on average (1%), and 0.19 at most. On ten metallic faces two more held layers moved CO's and O's energies by 0.06 eV on average (2%), and by 0.13 at most. ", "notes": ["Real cubic TaN has vacancies. This perfect, thin slab distorts, which lifts one top N in four and lowers the energy by about 0.17 eV for each top Ta. That pattern is this cell's, not a measured one, and an adsorbate can change it.", "The energies count from a single molecule, but its vapour can be largely dimers or larger clusters, from which it would bind less strongly.", "The energies here count from a higher, metastable form."], "doubts": ["Some of these results are doubtful; see the notes after them."], "adsorption_energy_eV": {"r²SCAN+rVV10": -2.82, "rev-vdW-DF2": -2.56, "vdW-DF2": -1.94, "RPBE": -2.11, "r²SCAN+rVV10 in VASP": -2.8}, "agreement": "The 4 functionals agree on the sign. They span 0.88 eV, or 31% of r²SCAN+rVV10's value.", "the_same_from_half_of_B2H6_eV": {"r²SCAN+rVV10": -1.74, "rev-vdW-DF2": -1.54, "vdW-DF2": -1.23, "RPBE": -1.14, "r²SCAN+rVV10 in VASP": -1.75}, "log10_of_the_desorption_rate_per_s": {"about": "Only an estimate, which takes the binding energy for the barrier. Its prefactor of 1e15 per second is assumed, and could be off by two or three powers of ten. Each 0.1 eV of error in the energy is about another, and r²SCAN+rVV10 mostly binds too strongly, so the true rate is probably higher, and may lie outside the range. A reaction may come first.", "150 °C": {"r²SCAN+rVV10": -19, "range_over_the_functionals": [-19, -8]}, "300 °C": {"r²SCAN+rVV10": -10, "range_over_the_functionals": [-10, -2]}}, "in_r²SCAN+rVV10": {"geometry": {"about": "A bond here is a distance within 0.4 Å of the sum of two covalent radii, or 0.3 Å with H.", "binding": "Its B is bonded to 1 N and 2 Ta of the surface; 2 of its H are each bonded to 1 Ta of the surface.", "bonds_to_the_surface": {"adsorbate B (which had bonds to 3 H) to surface N (which had bonds to 5 Ta)": {"ang": [1.5], "bond_index_ICOBI": [0.97]}, "adsorbate H (which had bonds to 1 B) to surface Ta (which had 5 N among its neighbours)": {"ang": [2.01, 2.01], "bond_index_ICOBI": [0.21, 0.21]}, "adsorbate B (which had bonds to 3 H) to surface Ta (which had 5 N among its neighbours)": {"ang": [2.57, 2.57], "bond_index_ICOBI": [0.18, 0.18]}}, "height_of_its_lowest_B_over_the_outermost_N_ang": 1.38, "its_most_changed_bonds_free_and_adsorbed_ang": {"B–H": [[1.19, 1.312], [1.19, 1.312], [1.191, 1.201]]}, "angles_free_and_adsorbed_deg": {"at its bonded B": [[120.0, 120.0, 120.0], [105.5, 105.5, 105.6]]}, "largest_move_in_the_slab_but_for_H_ang": {"N": 0.27}, "shortest_distance_to_its_periodic_images_ang": 10.32}, "parts_of_the_energy_eV": {"straining_the_slab": 0.3, "straining_the_adsorbate": 1.6, "joining_the_two_in_those_shapes": -4.72}, "rVV10's_term_within_the_whole_eV": -0.16, "bader_charges_e": {"net_on_the_adsorbate's_atoms": 0.12, "at_its_closest_bonds_before_and_after": {"surface N (which had bonds to 5 Ta)": [-1.67, -1.87], "adsorbate H (which had bonds to 1 B)": [-0.65, -0.6], "adsorbate B (which had bonds to 3 H)": [1.93, 1.93], "surface Ta (which had 5 N among its neighbours)": [1.81, 1.73]}}, "dipole_of_the_free_adsorbate_debye": 0.0, "work_function_clean_and_covered_eV": [3.35, 3.48], "d_band_centre_of_the_clean_site_from_the_fermi_level_eV": {"Ta": 0.54}, "vibrations": {"about": "Harmonic and unscaled. The slab is fixed but for atoms bonded to the adsorbate (unless 6.5 or more times as heavy as their partner), so some modes are partly the slab's. The zero-point change is with all of it fixed. The adsorbed list has only modes with over 12% of their kinetic energy on the adsorbate. Modes against the surface are rough, and those under 100 cm⁻¹ aren't listed.", "free_per_cm": [2690, 2689, 2552, 1195, 1195, 1156], "adsorbed_per_cm": [2536, 1826, 1817, 1450, 1430, 987, 967, 925, 902, 590, 462, 441, 306, 293], "change_of_zero_point_energy_on_adsorption_eV": 0.14}, "other_relaxed_structures": [{"binding": "Its B is bonded to 1 N and 2 Ta of the surface; 2 of its H are each bonded to 1 Ta of the surface.", "closest_bonds": ["adsorbate B (which had bonds to 3 H) to surface Ta (which had 5 N among its neighbours), 2.51 Å", "adsorbate B (which had bonds to 3 H) to surface Ta (which had 5 N among its neighbours), 2.51 Å"], "energy_from_the_same_zero_eV": -2.68}], "structure": {"about": "In Å, from the slab's nearest atom, with z along the outward normal.", "cell_ang": [[12.409, 0.0, 0.0], [0.0, 12.409, 0.0], [0.0, 0.0, 22.0]], "adsorbate": ["B -0.89 0.00 1.21", "H -1.68 -1.05 1.14", "H -0.46 0.00 2.33", "H -1.68 1.04 1.14"], "nearest_atoms_of_the_slab": ["N 0.00 0.00 0.00", "Ta -1.54 -1.43 -0.83", "Ta -1.54 1.43 -0.83", "N -3.29 0.00 -0.83", "N -0.08 3.10 -0.59", "N -0.08 -3.10 -0.59", "N -3.20 3.10 -0.79", "N -3.20 -3.10 -0.79", "Ta 1.34 -1.45 -0.91", "Ta 1.34 1.45 -0.91", "Ta -4.90 -1.63 -0.92", "Ta -4.90 1.63 -0.92"]}}, "as_the_other_functionals_relaxed_it": {"rev-vdW-DF2": {"lattice_longer_by_percent": 0.4, "bond_from_its_B_to_N_ang": 1.51}, "vdW-DF2": {"lattice_longer_by_percent": 2.9, "bond_from_its_B_to_N_ang": 1.52}, "RPBE": {"lattice_longer_by_percent": 1.2, "bond_from_its_B_to_N_ang": 1.52}}, "orbital_levels_from_the_vacuum_eV": {"about": "An empty level within 1.2 eV of the vacuum is left out.", "r²SCAN+rVV10": {"free_adsorbate": {"highest_filled": -8.79, "lowest_empty": -2.52}}}, "notes_on_the_results": {"doubts": ["In VASP, the slab with the adsorbate may be in another magnetic state, with a net 0.8 μB against our DFT code's 0.0."]}, "runs_below": "They are those on the slab with its adsorbate, and any that ran out of memory. The references' had like inputs, and are left out with their warnings. The first steps were stopped after six on purpose, which our DFT code can call a failure.", "run_times": ["run in our DFT code that needed more memory, 13 runs: 147 to 942 s each on 8 vCPUs (AMD EPYC, Intel Xeon).", "relaxations with a learned potential, and not DFT (100 atoms): 27 s on one shared H100.", "search for poses with the learned potential PET-MAD-S 1.6.0 and D3 (100 atoms): 695 s on 16 vCPUs (AMD EPYC).", "r²SCAN+rVV10 first steps from several poses in our DFT code, 2 runs (100 atoms): 1,647 to 3,818 s each on 16 vCPUs (AMD EPYC, Intel Xeon).", "r²SCAN+rVV10 relaxation in our DFT code, 3 runs (100 atoms): 448 to 857 s each on 16 vCPUs (AMD EPYC, Intel Xeon).", "r²SCAN+rVV10 forces at displaced structures, for vibrations, in our DFT code (100 atoms): 10,323 s on 16 vCPUs (Intel Xeon).", "r²SCAN+rVV10 single point in our DFT code, 2 runs (100 atoms): 473 to 906 s each on 16 vCPUs (AMD EPYC).", "rev-vdW-DF2 relaxation in our DFT code (100 atoms): 431 s on 16 vCPUs (AMD EPYC).", "rev-vdW-DF2 single point in our DFT code (100 atoms): 154 s on 16 vCPUs (Intel Xeon).", "vdW-DF2 relaxation in our DFT code (100 atoms): 352 s on 16 vCPUs (Intel Xeon).", "vdW-DF2 single point in our DFT code (100 atoms): 489 s on 16 vCPUs (Intel Xeon).", "RPBE relaxation in our DFT code (100 atoms): 695 s on 8 vCPUs (Intel Xeon).", "RPBE single point in our DFT code (100 atoms): 381 s on 16 vCPUs (Intel Xeon)."]}